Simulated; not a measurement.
{"formula": "RbRuHCl6", "space_group": "P-1", "property": "refractive index and optical absorption", "method": {"name": "r²SCAN+rVV10 by independent particles, moved to HSE06's gap, without excitons, local fields, phonons or spin–orbit coupling", "program": "dft", "known_error": "We have no test on magnets, and in our tests on 54 other crystals with direct gaps over 1.2 eV, it missed the refractive index measured below the gap by 3% on average."}, "notes": ["The onsets share the error of HSE06's gap. In our one test on a magnet of a 4d or 5d metal HSE06's gap was about 2 eV wider than the measured one, and in 44 magnetic insulators of 3d metals it missed by 0.7 eV on average.", "The remaining notes are on the crystal's structure and ground state.", "Without a U, the gap in r²SCAN+rVV10 of a compound with moments on an open d shell can be several times too narrow.", "r²SCAN+rVV10 can choose the wrong magnetic order, or give one to a crystal that really has none."], "caution": "Some of these results are doubtful; see the notes after them.", "structure": {"cell": {"a": 5.974, "b": 5.98, "c": 6.19, "alpha": 78.11, "beta": 77.18, "gamma": 94.43}, "sites": [["Rb", "1a", 0, 0, 0], ["Ru", "1h", 0.5, 0.5, 0.5], ["H", "1g", 0, 0.5, 0.5], ["Cl", "2i", 0.159, 0.3143, 0.4447], ["Cl", "2i", 0.2865, 0.5661, 0.8344], ["Cl", "2i", 0.4323, 0.848, 0.2924]], "relaxed_in": "r²SCAN+rVV10", "starting_structure": "a calculated one from the Alexandria database"}, "values": {"refractive_index_at_long_wavelengths": 2.09, "electronic_permittivity": 4.39, "refractive_index_at_589_nm": 1.84, "refractive_index_at_589_nm_by_polarisation": {"at 3° from b": 1.0, "nearly perpendicular to the bc plane": 2.16, "nearly perpendicular to the ab plane": 2.36}, "birefringence_at_long_wavelengths": 0.273, "birefringence_at_589_nm": 1.36, "abbe_number": null, "onset_of_direct_absorption_at_1_per_μm_eV": 1.71, "onset_above_band_gap_eV": 0.05, "onset_of_direct_absorption_at_10_per_μm_eV": 1.97, "direct_absorption_at_589_nm_per_μm": 3.0, "efficiency_of_an_ideal_solar_cell_0.5_μm_thick_by_direct_absorption_percent": 25.9}, "ground_state": {"method": "r²SCAN+rVV10", "program": "dft", "energy_above_hull_meV_per_atom": 41, "magnetic_order": "antiferromagnetic"}, "notes_on_the_results": {"notes": ["Every transition is moved up by 1.22 eV, which makes the least direct gap 1.71 eV, as in HSE06. The band gap in HSE06 is 1.66 eV, and without phonons nothing is absorbed between the two.", "The transition across r²SCAN+rVV10's least direct gap is weak: its Kane energy 2|p|²/m is 0.01 eV, as a mean over polarisations. No transition at that point up to 3.0 eV higher has a mean Kane energy of 1 eV.", "Some polarisation reaches 1 per μm at 1.71 eV, and at 2.13 eV all of them do, a spread of 0.42 eV. The first polarisation lies at 51° from a and the last at 41° from b, 69° apart.", "Up to 9 eV, the mean ε₂, smoothed by 0.1 eV, has 5 peaks, of which the lowest in energy and the most prominent are 1.5 at 2.0 eV, 3.3 at 3.4 eV, 3.3 at 5.4 eV and 3.7 at 7.3 eV.", "Light of 589 nm lies above the direct gap, so the index there is the real part of a complex one, which we haven't tested and which can change fast with the wavelength. The mean index doesn't rise from 656 nm to 486, where it is 2.32 and 2.25, so it has no Abbe number.", "The mean indices, the absorption, its onsets and the efficiency are from n and k averaged over the three principal polarisations, whose permittivities are the eigenvalues of the complex tensor. The electronic permittivity is the mean of those eigenvalues in the static limit, and so needn't be the mean index squared. At 589 nm the three polarisations have indices of 1.01, 2.16 and 2.36, and coefficients 4πk/λ of 8.5, 0.28 and 0.35 per μm. The onsets that are given for single polarisations are for linear ones, which needn't be these. Where the polarisations differ much, a real film or powder can be far from their mean, depending on its grains' size and orientation.", "Sunlight (AM1.5G) offers 23.7 mA/cm² above the band gap of 1.66 eV, of which a film 500 nm thick on a mirror, with no reflection at its front, absorbs 20.7 by direct transitions. With only the radiative loss of a perfect absorber with that gap, a film's efficiency would be 25.9%. That is as uncertain as the absorption near the edge.", "The shift exceeds the gap that it corrects, so the strength of the absorption near the edge is uncertain. Where that absorption is strong, the index is uncertain too, even at long wavelengths. In a magnet one shift for all transitions is crude, and those within an ion's own shell, which colour many such crystals, are missing.", "The remaining notes are on the crystal's structure and ground state.", "The ground state leaves out spin–orbit coupling, which is strong on Ru, and can change or remove the moments, and with them the order and any gap."]}, "run_times": {"this_property": ["HSE06 single point with band energies (18 atoms, 18 k-points, bands at 9 k-points, spin-polarised): 97 s on 16 vCPUs (Intel Xeon).", "r²SCAN+rVV10 single point with independent-particle optics (18 atoms, 100 k-points, 50-point k-mesh for the optics, 156 bands, k·p interpolation between the k-points, spin-polarised): 73 s on 16 vCPUs (Intel Xeon).", "r²SCAN+rVV10 single point with independent-particle optics (18 atoms, 100 k-points, 1 k-point for the optics, 33 empty bands, spin-polarised): 55 s on 16 vCPUs (Intel Xeon).", "Together these used 60 vCPU-minutes."]}}